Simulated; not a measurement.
{"formula": "Fr3V2Br9", "space_group": "P6_3/mmc", "property": "magnetic ground state among collinear orders", "method": {"name": "r²SCAN+U+rVV10 (U = 1 eV on V)", "program": "dft", "known_error": "On oxides and halides with a U in our tests, it told rightly whether a magnet has a net moment or is an antiferromagnet in 158 of 184, missed measured ordered moments by 0.3 μB on average, and gave an order to 10 of 11 that really have none."}, "notes": ["The moments are spins alone, and a site's is that within a sphere whose radius is about 0.4 of its atom's shortest bond.", "The values with spin–orbit coupling rest on a further run, with no atom moved and the spins started along c. All the others leave it out.", "Nearly all the compounds of Fr from which the hull is built are copies of like elements' compounds, so a missing competing phase is likelier than usual.", "In our tests on five chlorides and bromides, the gap in r²SCAN with a U was up to 1.5 eV too narrow."], "caution": "Some of these results are doubtful; see the notes after them.", "structure": {"cell": {"a": 7.624, "c": 18.725}, "sites": [["Fr", "2b", 0, 0, 0.25], ["Fr", "4f", "1/3", "2/3", 0.0802], ["V", "4f", "1/3", "2/3", 0.6573], ["Br", "6h", 0.5133, 0.0266, 0.25], ["Br", "12k", 0.1736, 0.3472, 0.5888]], "relaxed_in": "r²SCAN+U+rVV10 (U = 1 eV on V)", "starting_structure": "a guess, made by putting other elements into another crystal's structure, with its cell estimated from like compounds, by learned potentials and a fit to DFT's volumes"}, "values": {"magnetic_order": "ferromagnetic", "kind_of_order_is_decided_in_this_method": false, "net_moment_μB_per_formula_unit": 4.0, "magnetisation_T": 0.099, "site_moments_μB": {"V": 1.82}, "with_spin_orbit": {"sizes_of_spin_moments_μB": {"V": 1.82}, "net_spin_moment_μB_per_formula_unit": 4.0}, "without_it_on_the_same_k_points": {"sizes_of_spin_moments_μB": {"V": 1.82}, "net_spin_moment_μB_per_formula_unit": 4.0}, "list_of_orders": [{"order": "spins opposed in none of the V–V pairs at 3.47 Å and 1/3 at 7.35 Å", "energy_meV_per_magnetic_atom": -0.1}, {"order": "parallel spins", "energy_meV_per_magnetic_atom": 0}, {"order": "spins opposed in none of the V–V pairs at 3.47 Å and 2/3 at 7.35 Å", "energy_meV_per_magnetic_atom": 0.1}, {"order": "spins opposed in all of the V–V pairs at 3.47 Å and 1/3 at 7.35 Å", "energy_meV_per_magnetic_atom": 0.3}]}, "ground_state": {"method": "r²SCAN+U+rVV10", "program": "dft", "energy_above_hull_meV_per_atom": 0}, "notes_on_the_results": {"notes": ["By their coarse meshes of k-points, the list's energies can be several meV off.", "The lowest orders that were compared lie within 1 meV per magnetic atom of each other, so in this method the crystal would order only below about 10 K, if at all, unless other pairs of spins couple more strongly.", "The magnetic order is undecided, since the lowest states are too close to rank with confidence. One of them has opposed spins and no net moment, and the values are for another.", "No state is clearly lower than this one, of those found from 11 collinear starts. The list's distances and energies, per V, are from rougher runs with fewer k-points, on the structure relaxed from parallel spins. With the full k-points, and relaxed only where that promised a gain, the best other state lies 0.1 meV per V lower. That is so slight that parallel spins are shown by convention. The gap depends on the order: in r²SCAN+U+rVV10 and on the same k-points, another state, with opposed spins and no net moment, has a gap that is 0.15 eV wider. In the rougher runs, an opposed order at +0.4 meV per V has a gap in r²SCAN+U+rVV10 that is 0.32 eV wider than parallel spins'. The list leaves out further states, from +0.4 up.", "The electrons with a U may settle in several states, and this is the lowest that a search found in this cell."]}}